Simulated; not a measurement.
{"formula": "YP5O14", "space_group": "C2/c", "property": "vacancy", "of": {"defect": "P vacancy", "charge": 0}, "method": {"name": "r²SCAN supercell, relaxed in a fixed cell", "program": "dft", "known_error": "In 25 pure metals the vacancy's energy was 0.3 eV from the measured one on average and up to 1.1 eV off, and five vacancies other than O's in compounds with a gap were 0.2 to 1.1 eV too low; no alloy or metallic compound was checked, and of magnetic compounds only two oxides, whose O vacancies were 0.3 and 0.9 eV too high."}, "notes": ["Only the neutral defect was calculated, though in a crystal with a gap a charged one may cost less.", "An element's sites are numbered in the order in which the structure lists them.", "The remaining notes are on the crystal's structure and ground state.", "The gap in r²SCAN is typically 20 to 30% too narrow, by our tests."], "structure": {"cell": {"a": 12.919, "b": 12.791, "c": 12.467, "beta": 91.43}, "sites": [["Y", "4e", 0, 0.0201, 0.25], ["Y", "4e", 0, 0.4684, 0.25], ["P", "8f", 0.0239, 0.3486, 0.5336], ["P", "8f", 0.146, 0.034, 0.9996], ["P", "8f", 0.1488, 0.1683, 0.6029], ["P", "8f", 0.1779, 0.2483, 0.2605], ["P", "8f", 0.1823, 0.3632, 0.8906], ["O", "8f", 0.0239, 0.3983, 0.4273], ["O", "8f", 0.0602, 0.4028, 0.6327], ["O", "8f", 0.0769, 0.0655, 0.087], ["O", "8f", 0.0855, 0.2393, 0.5223], ["O", "8f", 0.0899, 0.1287, 0.693], ["O", "8f", 0.0918, 0.3019, 0.9437], ["O", "8f", 0.113, 0.038, 0.8863], ["O", "8f", 0.1161, 0.1549, 0.2844], ["O", "8f", 0.1291, 0.3491, 0.2322], ["O", "8f", 0.1527, 0.4516, 0.8219], ["O", "8f", 0.1935, 0.0822, 0.5273], ["O", "8f", 0.2419, 0.2731, 0.8348], ["O", "8f", 0.2441, 0.2375, 0.636], ["O", "8f", 0.2496, 0.3966, 0.9916]], "relaxed_in": "r²SCAN", "starting_structure": "a calculated one from the Materials Project"}, "values": {"formation_energy_with_its_atom_put_in_its_element_eV": null, "element_as": null, "change_of_net_moment_muB": null}, "ground_state": {"method": "r²SCAN", "program": "dft", "energy_above_hull_meV_per_atom": 0, "magnetic_order": "none"}, "notes_on_the_results": {"notes": ["Its energy isn't settled. Of the 39 atoms over 5.0 Å away, it moves 1 by more than the 0.5 Å that is allowed. The largest such move is O's 0.50 Å, so the supercell may be too small for it, or the crystal unstable. In a supercell of 80 atoms that repeats every 9.1 Å, the calculation gave 10.11 eV for the vacancy on P4, against black P (space group Cmce; measured enthalpies usually start from red P or else from white P, which lies higher). The cell's net moment changed by 1.00 μB. A lone vacancy's energy in this crystal may be very different, so nothing here counts as a value. A learned potential (PET-OMat) gave DFT its first guess. Ten further starting structures for DFT, on one of the sites, had a new bond or two between the vacancy's anions, or one anion moved into the empty site. One of the first kind gave the lowest form, though those anions moved apart again. Such a starting structure might lower another site too."]}, "run_times": {"this_property": ["The learned potential PET-OMat, relaxations of a supercell with a vacancy (79 atoms, 5 defect positions): 3.0 min on 16 vCPUs (AMD EPYC).", "r²SCAN relaxation in a fixed cell, 25 runs (9 k-points): from 28 s (79 atoms, spin-polarised, 7 steps) to 5.6 min (79 atoms, spin-polarised, 16 steps) on 16 vCPUs, summing to 43 min.", "r²SCAN single point, 29 runs: from 10 s (80 atoms, 9 k-points) to 76 s (79 atoms, 9 k-points, spin-polarised) on 16 vCPUs, summing to 21 min.", "Together these used 18 vCPU-hours.", "Its runs, timed or not, include those on the perfect crystal, but not any shared ones behind its element's energy."]}}